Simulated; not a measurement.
{"material": "amorphous SiO₂/largely crystalline HfO₂ with an oxide layer of 75% Po and 25% Ta", "family": "dipole layers between amorphous silica and largely crystalline hafnia", "design": {"dopant": "Po", "codopant": "Ta", "share": 25}, "added_cations_1e14_per_cm2": {"Po": 5.44, "Ta": 1.81}, "method": "Learned potentials made this structure. NEP89 quenched the two films, and PET-MAD relaxed them, and then, with every mass set to 25 u, melted the middle of the stack at 5000 K, held it at 3200 K for 4.5 ps, cooled it to 1400 K in 9 ps and then to 100 K, and relaxed it. r²SCAN at 500 eV (PAW, Γ point, dipole correction) then relaxed it for up to 12 steps, towards 0.12 eV/Å. Atoms tagged 0 stayed where the potentials put them, and those tagged 2 moved as one body. The undoped stacks' and crystalline oxides' values were calculated beforehand in the DFT code, with the same PAW files. A threshold shift is the vacuum step of a blank, which is the same stack with a layer of HfO₂, less this stack's.", "check_against_measurements": "This method missed its check: for six elements, differences between mean shifts were 0.32 V off, where 0.25 was allowed and predicting no change gives 0.44. That supports a large change's direction, and not its size. The other quantities are unchecked. No measured shift was compared for Po.", "limits": "There is no silicon channel, gate metal or fixed charge, and the layer was put at the interface by hand. The potentials have no explicit long-range electrostatics. PET-MAD's energies favour large dipoles more than r²SCAN's do, so it probably exaggerates differences between layers. The slab's free faces can set its gap. The melt's height is fixed by an assumed volume for each oxide, which the added thickness mostly repeats.", "note": "This is one small glass. Its step scatters from glass to glass by 0.6 to 1.2 V, depending on the layer, so only the mean of many is a prediction. A state's shares are as the DFT code divides it among the atoms, and another division would give other shares.", "zero_of_the_shifts": "The blank only adds HfO₂ to HfO₂, which should shift nothing, yet its vacuum step lies 0.26 ± 0.05 V from that of the stack with no layer, for an unknown cause. So the zero of these shifts is unsure by about that much, and those from the blank were mostly more negative than the measured ones.", "threshold_shift_of_all_cells_V": {"mean": -0.857, "standard_error": 0.063, "cells": 126, "mean_from_the_stack_with_no_layer": -0.587}, "r2SCAN": {"vacuum_step_hafnia_less_silica_eV": -0.151, "slab_gap_eV": 2.079, "highest_filled_state_shares": {"O": 0.95, "Si": 0.0, "Hf": 0.04, "Po": 0.0, "Ta": 0.0}, "lowest_empty_state_shares": {"O": 0.44, "Si": 0.04, "Hf": 0.0, "Po": 0.52, "Ta": 0.0}, "threshold_shift_V": -1.626, "largest_force_left_eV_per_angstrom": 0.106, "dopants": {"Po": {"effective_coordination_number": 3.78, "oxygen_bond_angstrom": 2.097, "share_of_its_oxygens_on_Si": 0.55, "share_of_its_oxygens_on_Hf": 0.3}, "Ta": {"effective_coordination_number": 5.05, "oxygen_bond_angstrom": 1.937, "share_of_its_oxygens_on_Si": 0.18, "share_of_its_oxygens_on_Hf": 0.73}}, "Si_O_Si_bridges": 39, "oxygens_on_one_Si": 18, "O_O_bonds": 0}, "structure_from_the_learned_potentials": {"cell_angstrom": [10.5, 10.5, 30.0], "elements": "O O Si O Si Si Si O O O O Si O O O O O O O Si O Si O Si O Si Si O O Si O Si O O O O O Si O O Si O Si Si O O Si O O O O Si Si O O O Si O Si O O O O O O O O Si O Si Si O O O O O Hf O O Hf Hf Hf O O Hf O O O O O Hf O O Hf Hf Hf Hf O O O O O Hf O Hf O O O Hf O O O O O O O Hf Hf Hf Hf Hf O Hf Hf O O O O O O Hf O O Hf O O O Hf O O Hf O O O O Po O Ta O O O O O O O O O Po O O O Po O Po Po Ta Po O O", "tags": "1010111001001001011010101001001001000011101110100000010011100111011000101121211111112112222112121211112112212112222211111121211111112111122111111111111111111111111111111", "positions_angstrom": [[3.375, 1.38, 9.981], [4.858, 1.587, 7.586], [4.991, 6.813, 9.513], [4.294, 5.002, 6.665], [1.251, 4.773, 10.672], [3.371, 2.46, 11.2], [5.503, 7.813, 14.473], [9.667, 4.363, 6.069], [8.791, 8.791, 8.212], [5.041, 6.439, 15.189], [9.619, 6.216, 7.732], [8.195, 3.984, 6.69], [4.71, 5.776, 10.762], [8.882, 0.385, 5.118], [7.023, 5.058, 6.334], [9.326, 0.49, 9.666], [2.601, 3.229, 5.853], [3.124, 1.622, 12.585], [8.372, 5.455, 10.399], [2.325, 1.642, 5.954], [4.061, 4.402, 13.196], [7.65, 1.052, 5.964], [8.473, 7.225, 12.945], [9.894, 7.629, 8.469], [2.113, 3.496, 11.075], [5.708, 5.776, 6.922], [1.197, 8.036, 6.193], [0.166, 4.358, 9.547], [0.794, 8.129, 7.79], [0.125, 5.529, 6.639], [5.58, 8.11, 10.292], [8.999, 10.402, 8.218], [2.305, 1.253, 7.557], [3.301, 8.309, 11.664], [0.942, 1.291, 5.211], [7.701, 0.554, 7.516], [5.988, 5.991, 8.509], [3.509, 1.893, 8.464], [5.252, 10.098, 11.985], [7.291, 0.996, 11.18], [4.971, 4.615, 11.891], [0.524, 9.231, 5.34], [4.917, 8.536, 11.725], [6.473, 0.511, 12.482], [1.498, 6.924, 18.243], [8.339, 3.732, 8.287], [4.016, 6.511, 16.471], [3.242, 3.494, 8.473], [4.696, 9.592, 7.03], [5.389, 7.23, 6.26], [7.774, 2.646, 5.911], [4.857, 0.524, 6.329], [4.173, 8.086, 6.938], [6.058, 8.07, 18.752], [3.883, 7.493, 8.431], [3.593, 0.827, 5.345], [9.059, 4.178, 9.628], [5.982, 1.722, 13.415], [8.821, 1.372, 10.896], [1.544, 5.079, 7.299], [6.196, 0.616, 5.43], [8.843, 2.968, 10.663], [2.129, 0.577, 14.981], [2.601, 5.968, 15.786], [0.556, 6.672, 5.572], [4.795, 3.213, 11.049], [2.111, 6.102, 10.241], [10.387, 0.167, 5.698], [2.803, 8.039, 6.077], [2.924, 4.26, 7.068], [9.88, 1.984, 13.46], [10.269, 0.291, 7.308], [5.074, 2.593, 21.493], [8.565, 1.064, 22.031], [6.117, 4.49, 23.058], [5.677, 7.622, 12.861], [1.843, 6.237, 24.035], [5.125, 6.313, 21.526], [2.376, 2.477, 18.421], [1.826, 6.604, 20.193], [3.544, 9.822, 16.089], [4.18, 2.625, 19.405], [7.573, 2.722, 20.406], [8.471, 8.023, 22.108], [9.528, 0.988, 23.813], [7.572, 10.093, 13.283], [5.508, 9.894, 17.092], [6.116, 0.99, 23.066], [8.314, 2.738, 24.16], [3.172, 7.988, 23.997], [7.005, 6.242, 22.44], [1.624, 8.691, 15.95], [2.765, 9.688, 22.269], [1.843, 9.734, 24.039], [4.102, 8.019, 22.194], [7.006, 2.739, 22.441], [0.857, 3.741, 19.038], [8.312, 6.232, 24.156], [7.756, 9.841, 20.481], [9.062, 9.11, 15.95], [0.47, 7.771, 20.861], [8.774, 7.899, 18.338], [9.53, 4.488, 23.8], [3.469, 7.905, 20.112], [5.718, 6.028, 19.22], [3.168, 0.986, 23.986], [0.091, 2.73, 23.097], [7.507, 6.33, 20.491], [7.006, 9.74, 22.444], [8.458, 4.486, 22.046], [2.686, 6.283, 22.144], [8.311, 9.734, 24.166], [0.09, 6.236, 23.1], [0.09, 9.734, 23.108], [6.115, 7.99, 23.067], [0.803, 4.483, 24.873], [4.118, 4.445, 22.11], [3.998, 0.936, 22.184], [4.564, 9.428, 19.144], [8.396, 4.563, 19.868], [7.436, 8.936, 17.351], [7.353, 2.09, 16.007], [9.528, 7.988, 23.809], [9.236, 8.368, 20.193], [3.17, 4.49, 23.985], [0.189, 2.081, 20.002], [3.146, 0.923, 20.317], [3.911, 8.011, 17.014], [9.687, 1.034, 14.714], [0.51, 4.496, 17.05], [0.327, 10.219, 15.686], [5.132, 9.679, 21.299], [0.802, 0.988, 24.882], [8.747, 1.08, 19.871], [5.257, 2.966, 17.739], [7.745, 0.374, 17.98], [7.163, 5.041, 18.407], [1.842, 2.735, 24.033], [0.801, 7.982, 24.88], [8.285, 4.616, 15.456], [1.458, 0.652, 19.088], [10.255, 5.271, 19.775], [9.138, 3.104, 18.378], [2.773, 2.765, 22.244], [6.551, 4.696, 12.489], [2.762, 2.471, 14.37], [9.901, 1.135, 12.081], [5.958, 1.338, 17.204], [0.456, 5.52, 11.956], [5.346, 0.904, 19.075], [2.261, 4.601, 20.116], [0.432, 0.779, 17.319], [4.495, 5.62, 17.681], [4.456, 9.018, 14.551], [10.248, 10.104, 19.711], [0.722, 2.891, 13.736], [8.511, 2.925, 13.427], [9.465, 3.185, 16.372], [4.52, 1.262, 15.865], [2.936, 10.109, 18.09], [10.207, 7.618, 10.066], [1.329, 7.577, 11.426], [10.353, 9.052, 13.751], [8.657, 5.268, 12.424], [0.853, 6.717, 16.426], [8.576, 8.751, 14.065], [6.63, 3.395, 14.5], [6.93, 8.182, 15.247], [4.789, 4.437, 20.044]]}, "structure_after_r2SCAN": {"cell_angstrom": [10.5, 10.5, 30.0], "elements": "O O Si O Si Si Si O O O O Si O O O O O O O Si O Si O Si O Si Si O O Si O Si O O O O O Si O O Si O Si Si O O Si O O O O Si Si O O O Si O Si O O O O O O O O Si O Si Si O O O O O Hf O O Hf Hf Hf O O Hf O O O O O Hf O O Hf Hf Hf Hf O O O O O Hf O Hf O O O Hf O O O O O O O Hf Hf Hf Hf Hf O Hf Hf O O O O O O Hf O O Hf O O O Hf O O Hf O O O O Po O Ta O O O O O O O O O Po O O O Po O Po Po Ta Po O O", "tags": "1010111001001001011010101001001001000011101110100000010011100111011000101121211111112112222112121211112112212112222211111121211111112111122111111111111111111111111111111", "positions_angstrom": [[3.32, 1.338, 9.968], [4.858, 1.587, 7.586], [4.951, 6.769, 9.513], [4.294, 5.002, 6.665], [1.139, 4.661, 10.754], [3.247, 2.337, 11.261], [4.934, 7.742, 14.543], [9.667, 4.363, 6.069], [8.791, 8.791, 8.212], [4.483, 6.333, 15.208], [9.619, 6.216, 7.732], [8.195, 3.984, 6.69], [4.595, 5.682, 10.689], [8.882, 0.385, 5.118], [7.023, 5.058, 6.334], [9.213, 0.482, 9.695], [2.601, 3.229, 5.853], [2.908, 1.495, 12.626], [8.297, 5.411, 10.455], [2.325, 1.642, 5.954], [3.917, 4.41, 13.181], [7.65, 1.052, 5.964], [8.082, 6.923, 13.267], [9.894, 7.629, 8.469], [1.998, 3.376, 11.108], [5.708, 5.776, 6.922], [1.197, 8.036, 6.193], [0.064, 4.252, 9.616], [0.794, 8.129, 7.79], [0.125, 5.529, 6.639], [5.498, 8.03, 10.378], [8.999, 10.402, 8.218], [2.305, 1.253, 7.557], [3.07, 8.276, 11.488], [0.942, 1.291, 5.211], [7.701, 0.554, 7.516], [5.988, 5.991, 8.509], [3.509, 1.893, 8.464], [4.959, 10.077, 11.939], [7.08, 0.919, 11.204], [4.811, 4.571, 11.876], [0.524, 9.231, 5.34], [4.666, 8.503, 11.709], [6.197, 0.451, 12.481], [1.014, 6.748, 18.38], [8.339, 3.732, 8.287], [3.458, 6.355, 16.501], [3.242, 3.494, 8.473], [4.696, 9.592, 7.03], [5.389, 7.23, 6.26], [7.774, 2.646, 5.911], [4.857, 0.524, 6.329], [4.173, 8.086, 6.938], [5.412, 8.029, 18.873], [3.883, 7.493, 8.431], [3.593, 0.827, 5.345], [8.955, 4.131, 9.688], [5.721, 1.65, 13.433], [8.611, 1.307, 10.932], [1.544, 5.079, 7.299], [6.196, 0.616, 5.43], [8.643, 2.912, 10.7], [1.568, 0.416, 15.006], [2.018, 5.814, 15.851], [0.556, 6.672, 5.572], [4.662, 3.118, 11.114], [1.98, 5.997, 10.294], [10.387, 0.167, 5.698], [2.803, 8.039, 6.077], [2.924, 4.26, 7.068], [9.509, 1.917, 13.566], [10.269, 0.291, 7.308], [4.504, 2.513, 21.616], [7.996, 0.958, 22.164], [5.547, 4.4, 23.202], [5.271, 7.604, 12.944], [1.272, 6.146, 24.178], [4.554, 6.217, 21.672], [1.778, 2.354, 18.568], [1.259, 6.506, 20.374], [2.951, 9.651, 16.201], [3.582, 2.546, 19.532], [6.985, 2.619, 20.555], [7.894, 7.937, 22.248], [8.957, 0.898, 23.956], [7.175, 9.932, 13.295], [4.858, 9.831, 17.18], [5.545, 0.899, 23.209], [7.743, 2.647, 24.303], [2.602, 7.898, 24.14], [6.435, 6.152, 22.583], [0.988, 8.568, 16.122], [2.206, 9.6, 22.421], [1.272, 9.643, 24.182], [3.541, 7.928, 22.363], [6.436, 2.649, 22.584], [0.271, 3.627, 19.197], [7.741, 6.142, 24.299], [7.154, 9.746, 20.595], [8.484, 9.027, 16.063], [-0.148, 7.656, 20.937], [8.145, 7.828, 18.427], [8.959, 4.398, 23.943], [2.886, 7.825, 20.265], [5.109, 5.958, 19.339], [2.598, 0.896, 24.129], [-0.48, 2.64, 23.24], [6.924, 6.272, 20.613], [6.435, 9.65, 22.587], [7.874, 4.411, 22.177], [2.122, 6.193, 22.29], [7.741, 9.644, 24.309], [-0.48, 6.145, 23.243], [-0.481, 9.644, 23.251], [5.545, 7.9, 23.21], [0.232, 4.393, 25.016], [3.559, 4.353, 22.277], [3.431, 0.856, 22.342], [3.947, 9.399, 19.361], [7.781, 4.473, 20.001], [6.798, 8.852, 17.465], [6.708, 2.064, 16.092], [8.957, 7.898, 23.952], [8.6, 8.245, 20.309], [2.6, 4.4, 24.128], [-0.392, 1.956, 20.139], [2.588, 0.769, 20.427], [3.321, 7.859, 17.003], [9.161, 1.002, 14.82], [-0.085, 4.331, 17.168], [-0.266, 10.117, 15.805], [4.562, 9.597, 21.45], [0.232, 0.898, 25.025], [8.158, 0.982, 20.031], [4.564, 2.858, 17.793], [7.108, 0.3, 18.039], [6.547, 4.948, 18.539], [1.271, 2.645, 24.176], [0.231, 7.892, 25.023], [7.817, 4.482, 15.537], [0.866, 0.53, 19.221], [9.626, 5.157, 19.858], [8.505, 2.965, 18.523], [2.21, 2.66, 22.381], [6.386, 4.659, 12.494], [2.382, 2.198, 14.457], [9.597, 1.062, 12.189], [5.338, 1.258, 17.292], [0.348, 5.38, 12.038], [4.778, 0.852, 19.177], [1.64, 4.491, 20.273], [-0.138, 0.73, 17.406], [3.964, 5.523, 17.738], [3.822, 8.893, 14.58], [9.634, 9.988, 19.782], [0.367, 2.761, 13.862], [8.193, 2.922, 13.446], [8.906, 3.009, 16.558], [3.908, 1.164, 15.847], [2.341, 9.98, 18.2], [10.192, 7.632, 10.075], [1.174, 7.417, 11.491], [9.812, 8.968, 13.895], [8.436, 5.084, 12.49], [0.32, 6.575, 16.605], [8.06, 8.578, 14.194], [6.235, 3.362, 14.522], [6.321, 8.144, 15.364], [4.162, 4.369, 20.153]]}, "run_times": ["melt and quench of 2 cells with the learned potential PET-MAD, 64 runs (169 atoms): 2,143 to 4,948 s each on 4 vCPUs (AMD EPYC, Intel Xeon).", "r²SCAN relaxation, 128 runs (169 atoms): 543 to 2,041 s each on 16 vCPUs (AMD EPYC, Intel Xeon).", "HSE06 single point, 4 runs (169 atoms): 779 to 1,603 s each on 16 vCPUs (AMD EPYC)."]}